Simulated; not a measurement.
{"formula": "SrMnO3", "space_group": "C222_1", "property": "dielectric response", "method": {"name": "r²SCAN+U (U = 1.7 eV on Mn) finite displacements for the vibrations and the Born charges, by forces and Berry phases, and HSE06 perturbation theory for the electronic permittivity, at 0 K, in its magnetic order", "program": "dft", "known_error": "In our tests of this method on magnetic insulators in which HSE06 gave a value, most of them with a U, the electronic permittivity was typically 5% from the measured one (12 crystals, whose mean errors reached 10%), and the static one typically 7% (15, many measured at room temperature, whose mean errors reached 21%)."}, "notes": ["The indices and the reflectance, at normal incidence, hold well below the gap and above the vibrations, and the polarisability is by Clausius and Mossotti's relation. A single permittivity is a mean over directions, and the single index and the reflectance follow from the mean electronic permittivity. The principal indices are listed lowest first, and the birefringence is their spread.", "Tensors have x along a and y in the plane of a and b, and a Born tensor is that of the atom at its site's listed position, with a row for each direction of the field. An element's sites are numbered in the structure's order.", "The listed frequencies are harmonic, at Γ and transverse, with each degenerate set given once, and a negative one is imaginary. Stability away from Γ wasn't calculated.", "The remaining notes are on the crystal's structure and ground state.", "In our tests on oxides, the gap in r²SCAN with a U missed measured ones by 0.5 eV on average, and was about as often too wide as too narrow.", "r²SCAN+U can choose the wrong magnetic order, or give one to a crystal that really has none."], "caution": "Some of these results are doubtful; see the notes after them.", "structure": {"cell": {"a": 5.452, "b": 9.434, "c": 9.085}, "sites": [["Sr", "4a", 0.0167, 0, 0], ["Sr", "4b", 0, 0.3359, 0.25], ["Mn", "8c", 0.0156, 0.3329, 0.887], ["O", "4a", 0.5344, 0, 0], ["O", "4b", 0, 0.8193, 0.25], ["O", "8c", 0.2153, 0.2498, 0.4867], ["O", "8c", 0.227, 0.4086, 0.7382]], "relaxed_in": "r²SCAN+U (U = 1.7 eV on Mn)", "starting_structure": "a calculated one from the Materials Project"}, "values": {"static_permittivity": null, "electronic_permittivity": 5.32, "ionic_permittivity": null, "refractive_index": 2.31, "principal_refractive_indices": [2.2, 2.201, 2.504], "birefringence": 0.304, "reflectance_below_the_gap": 0.156, "electronic_polarisability_Å3_per_formula_unit": 8.23, "static_permittivity_tensor": null, "electronic_permittivity_tensor": [[4.84, 0, 0], [0, 4.84, 0], [0, 0, 6.27]], "born_charges_e": [{"site": "Sr1", "mean": 2.92, "tensor": [[3.06, 0, 0], [0, 3.06, 0], [0, 0, 2.65]]}, {"site": "Sr2", "mean": 2.49, "tensor": [[2.45, 0, 0.12], [0, 2.48, 0], [0.11, 0, 2.53]]}, {"site": "Mn", "mean": 4.58, "tensor": [[3.84, -0.03, -0.09], [-0.03, 3.85, 0], [0.31, 0.01, 6.06]]}, {"site": "O1", "mean": -2.72, "tensor": [[-1.3, 0, 0], [0, -3.9, -1.72], [0, -2.13, -2.96]]}, {"site": "O2", "mean": -2.15, "tensor": [[-1.22, 0, 0.06], [0, -2.42, 0], [0.14, 0, -2.8]]}, {"site": "O3", "mean": -2.71, "tensor": [[-3.23, 1.11, 1.47], [1.13, -1.93, -0.85], [1.83, -1.03, -2.97]]}, {"site": "O4", "mean": -2.15, "tensor": [[-2.11, -0.52, 0.09], [-0.52, -1.53, 0.09], [-0.02, 0.07, -2.8]]}], "infrared_active_frequencies_cm-1": [-1, 68, 73, 80, 108, 112, 140, 143, 149, 157, 162, 174, 192, 226, 238, 245, 286, 286, 288, 334, 338, 350, 352, 354, 357, 360, 440, 441, 442, 445, 447, 450, 455, 464, 545, 549, 572, 602, 615, 616, 626, 654, 737, 816], "permittivity_that_each_adds": null, "other_optical_frequencies_cm-1": [63, 122, 152, 186, 245, 293, 355, 448, 452, 462, 569, 604, 666], "highest_polar_longitudinal_frequency_cm-1": 819}, "measured": ["Measured on SrMnO3 (cubic perovskite, Pm-3m): electronic permittivity 7.6 (ceramic, 300 K, infrared reflectivity above the phonon frequencies).", "Measured on SrMnO3 (Pm-3m): highest zone-centre phonon 508 cm⁻¹ (polycrystal, 95.8% dense, 80 K, Raman)."], "ground_state": {"method": "r²SCAN+U", "program": "dft", "energy_above_hull_meV_per_atom": 0, "magnetic_order": "antiferromagnetic"}, "notes_on_the_results": {"notes": ["Perturbation theory here doesn't take r²SCAN with spin, so the electronic permittivity is HSE06's, on the same structure. The field's k-mesh was a little too coarse. So HSE06's response is corrected by half of the change that PBEsol+U shows from that mesh to a converged one, since HSE06's electronic permittivity changed by about that share in our tests. Uncorrected, the mean electronic permittivity is 5.23.", "The static permittivity is too unsure to count as a result. A polar vibration, at 1i cm⁻¹, is too near zero to tell whether the crystal would distort, since for such a vibration a real frequency under 27 cm⁻¹ can't be told from an imaginary one. From the electrons and the real vibrations alone, the static permittivity would be 16.3 along a, 16.2 along b and 37.4 along c, with a mean of 23.3.", "The lowest optical vibration's kinetic energy is 60% O, 22% Sr and 19% Mn, and the highest one's 90% O.", "By site, the lowest vibration's kinetic energy is 30% O3, 21% O1, 19% Mn and 17% Sr1.", "For comparison, the crystal was relaxed again and calculated wholly in PBEsol, with a U of 3.9 eV on Mn. Its volume there is 0.8% smaller. That gives a mean electronic permittivity of 6.33 and no firm static one, with the lowest vibration at 9i cm⁻¹. That relaxation, and any run in PBEsol with phonons or Berry phases, count in this record's times, but not in its values."]}, "run_times": {"this_property": ["r²SCAN+U finite-difference Γ-point phonons with their ground state (20 atoms, 75 k-points, spin-polarised): 31 min on 16 vCPUs (AMD EPYC).", "r²SCAN+U single point with Berry-phase polarisation, 33 runs (20 atoms, 144 k-points, spin-polarised): 1.7 to 3.8 min each on 16 vCPUs, summing to 76 min.", "HSE06 single point (20 atoms, 16 k-points, spin-polarised): 43 s on 16 vCPUs (AMD EPYC).", "HSE06 DFPT permittivity and Born charges with their ground state (20 atoms, 16 k-points, spin-polarised): 28 min on 16 vCPUs (AMD EPYC).", "PBEsol+U single point (20 atoms, 48 k-points, spin-polarised): 35 s on 4 vCPUs (AMD EPYC).", "PBEsol+U single point, 2 runs (20 atoms, 180 k-points, spin-polarised): 33 s each on 16 vCPUs (AMD EPYC).", "PBEsol+U single point with band energies, 5 runs (20 atoms, 180 k-points, spin-polarised): from 26 s (bands at 5 k-points) to 51 s (bands at 86 k-points) on 16 vCPUs (AMD EPYC), summing to 3.4 min.", "PBEsol+U DFPT permittivity and Born charges with their ground state, 2 runs (20 atoms, spin-polarised): 83 s (16 k-points) and 3.9 min (75 k-points, 144-point k-mesh for the field's response in a reduced basis) on 16 vCPUs (AMD EPYC).", "PBEsol+U relaxation (20 atoms, 48 k-points, spin-polarised, 7 steps): 24 s on 16 vCPUs (AMD EPYC).", "PBEsol+U DFPT Γ-point phonons, permittivity and Born charges with their ground state (20 atoms, 75 k-points, 144-point k-mesh for the field's response in a reduced basis, spin-polarised): 34 min on 16 vCPUs (AMD EPYC).", "Together these used 48 vCPU-hours."]}}